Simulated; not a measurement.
{"formula": "Rb2Se2O7", "space_group": "C2/c", "property": "phonon spectrum", "method": {"name": "harmonic phonons by finite displacements in r²SCAN", "program": "The DFT code for the forces and phonopy 4.13 for the interpolation, with our own scripts for the force constants and sums", "known_error": "In our tests of r²SCAN on insulators without moments, the highest optical frequency at Γ, without any longitudinal shift, was typically 1.3% from the measured one (91 crystals) and the entropy at 298 K 1.2% (62), with nine in ten within about 6 and 4%, but one soft polar mode was 30% too low."}, "notes": ["The force constants are from frozen waves at 6 distinct wavevectors, on a superlattice that is at least 15 Å across.", "The LO–TO splitting is from Born charges and ε∞ found by perturbation theory with r²SCAN.", "The optical frequencies at Γ are without the shift of the longitudinal modes.", "The sums over the modes are given whether or not the crystal survives to each temperature, and leave out anharmonicity and thermal expansion.", "An instability between the calculated wavevectors could be missed, as could a weak one to a uniform strain.", "The Debye temperature is that of a Debye spectrum with the same mean frequency, and can lie far from the usual one, which rests on the sound waves.", "The dispersion's lines are in the reciprocal axes of the conventional cell, and run from Γ up to the wave that doubles the primitive cell. A point with * is interpolated, which is least sure for the lowest branches, and can make a real mode imaginary. At ζ = 0 the longitudinal modes have their shift for that direction.", "Wavevectors q are in the reciprocal axes of the conventional cell.", "The remaining notes are on the crystal's structure and ground state.", "The gap in r²SCAN is typically 20 to 30% too narrow, by our tests."], "caution": "The crystal's structure or ground state is in some doubt; see the notes after the results.", "values": {"has_imaginary_modes": false, "highest_frequency_cm-1": 986, "optical_frequencies_at_gamma_cm-1": [20, 38, 45, 49, 51, 60, 64, 64, 67, 69, 72, 77, 82, 85, 86, 87, 95, 99, 107, 112, 118, 122, 126, 132, 139, 146, 153, 216, 217, 224, 226, 231, 234, 318, 327, 335, 353, 362, 364, 369, 373, 375, 375, 387, 396, 409, 418, 539, 544, 610, 613, 879, 880, 898, 900, 927, 932, 934, 939, 953, 954, 955, 958], "highest_longitudinal_frequency_at_gamma_cm-1": 986, "frequencies_at_zone_boundary_cm-1": {"q = (1, 0, 0)": [21, 27, 31, 35, 35, 49, 50, 60, 61, 61, 66, 67, 70, 73, 77, 79, 81, 86, 94, 94, 106, 106, 114, 118, 119, 120, 129, 138, 147, 149, 213, 219, 225, 230, 231, 233, 323, 325, 335, 355, 356, 363, 374, 376, 378, 381, 392, 396, 417, 419, 541, 544, 611, 653, 880, 882, 899, 900, 928, 933, 933, 942, 949, 956, 961, 968], "q = (1, 0, 1/2)": [30, 30, 40, 40, 48, 48, 55, 55, 58, 58, 69, 69, 75, 75, 80, 80, 84, 84, 93, 93, 101, 101, 113, 113, 120, 120, 132, 132, 149, 149, 216, 216, 228, 228, 231, 231, 324, 324, 352, 352, 354, 354, 374, 374, 378, 378, 393, 393, 419, 419, 542, 542, 627, 627, 881, 881, 899, 899, 927, 927, 942, 942, 957, 957, 963, 963], "q = (0, 0, 1/2)": [30, 30, 32, 32, 39, 39, 56, 56, 60, 60, 71, 71, 78, 78, 80, 80, 84, 84, 89, 89, 99, 99, 117, 117, 121, 121, 135, 135, 151, 151, 218, 218, 226, 226, 232, 232, 321, 321, 350, 350, 366, 366, 373, 373, 374, 374, 398, 398, 415, 415, 541, 541, 620, 620, 880, 880, 899, 899, 930, 930, 947, 947, 954, 954, 962, 962], "q = (1/2, 1/2, 1/2)": [30, 43, 47, 48, 53, 55, 58, 60, 63, 64, 69, 69, 74, 75, 79, 80, 84, 85, 87, 96, 98, 103, 108, 116, 117, 118, 131, 132, 149, 153, 215, 218, 224, 229, 230, 230, 321, 324, 335, 353, 356, 366, 372, 373, 380, 381, 391, 395, 411, 420, 542, 543, 611, 626, 880, 880, 899, 899, 927, 929, 938, 939, 949, 957, 963, 981], "q = (1/2, 1/2, 0)": [31, 33, 34, 42, 54, 56, 59, 60, 64, 64, 66, 69, 71, 74, 75, 76, 81, 83, 91, 91, 102, 108, 116, 116, 118, 120, 130, 136, 147, 154, 215, 217, 226, 227, 228, 232, 321, 325, 351, 354, 356, 360, 367, 374, 379, 382, 389, 395, 415, 416, 544, 545, 614, 624, 880, 880, 900, 900, 929, 930, 934, 937, 951, 954, 964, 982]}, "dispersion_cm-1": {"(ζ, 0, 0)": {"ζ = 0": [0, 0, 0, 20, 38, 47, 49, 51, 60, 64, 64, 67, 69, 77, 77, 82, 85, 86, 95, 98, 99, 107, 112, 118, 124, 126, 132, 140, 146, 153, 216, 217, 224, 226, 231, 234, 318, 329, 353, 362, 363, 363, 373, 375, 375, 381, 393, 396, 409, 418, 539, 544, 613, 654, 880, 882, 899, 900, 927, 934, 939, 941, 953, 954, 955, 966], "ζ = 1/2*": [14, 18, 29, 38, 39, 40, 46, 55, 59, 63, 66, 67, 70, 71, 78, 80, 80, 88, 96, 98, 100, 108, 112, 120, 121, 123, 130, 139, 147, 150, 215, 218, 226, 227, 232, 233, 321, 326, 349, 354, 359, 363, 374, 375, 376, 381, 392, 396, 415, 418, 540, 544, 612, 654, 880, 882, 899, 900, 929, 930, 938, 941, 950, 955, 960, 967], "ζ = 1": [21, 27, 31, 35, 35, 49, 50, 60, 61, 61, 66, 67, 70, 73, 77, 79, 81, 86, 94, 94, 106, 106, 114, 118, 119, 120, 129, 138, 147, 149, 213, 219, 225, 230, 231, 233, 323, 325, 335, 355, 356, 363, 374, 376, 378, 381, 392, 396, 417, 419, 541, 544, 611, 653, 880, 882, 899, 900, 928, 933, 933, 942, 949, 956, 961, 968]}, "(0, ζ, 0)": {"ζ = 0": [0, 0, 0, 20, 38, 45, 50, 51, 60, 64, 64, 69, 72, 72, 77, 82, 86, 86, 87, 99, 103, 107, 112, 122, 126, 132, 133, 139, 146, 156, 216, 217, 224, 226, 231, 235, 318, 327, 335, 353, 363, 364, 369, 373, 375, 384, 387, 396, 409, 418, 544, 548, 610, 613, 879, 880, 900, 900, 927, 932, 934, 939, 953, 955, 958, 986], "ζ = 1/2*": [27, 32, 36, 48, 51, 55, 57, 60, 63, 64, 66, 70, 70, 74, 78, 80, 81, 87, 87, 90, 103, 106, 114, 117, 118, 121, 131, 136, 147, 154, 214, 218, 224, 227, 229, 233, 320, 327, 335, 354, 358, 364, 370, 376, 379, 381, 389, 395, 412, 418, 544, 546, 611, 624, 880, 880, 899, 900, 928, 932, 933, 937, 950, 954, 966, 982], "ζ = 1": [21, 27, 31, 35, 35, 49, 50, 60, 61, 61, 66, 67, 70, 73, 77, 79, 81, 86, 94, 94, 106, 106, 114, 118, 119, 120, 129, 138, 147, 149, 213, 219, 225, 230, 231, 233, 323, 325, 335, 355, 356, 363, 374, 376, 378, 381, 392, 396, 417, 419, 541, 544, 611, 653, 880, 882, 899, 900, 928, 933, 933, 942, 949, 956, 961, 968]}, "(0, 0, ζ)": {"ζ = 0": [0, 0, 0, 20, 38, 45, 49, 51, 60, 64, 64, 67, 69, 75, 77, 82, 85, 86, 90, 95, 107, 107, 112, 118, 126, 126, 132, 142, 146, 153, 216, 217, 224, 226, 231, 234, 318, 327, 352, 353, 362, 363, 373, 373, 375, 375, 396, 400, 409, 418, 539, 544, 613, 628, 880, 881, 899, 900, 927, 934, 939, 953, 953, 954, 955, 968], "ζ = 1/4*": [16, 18, 26, 35, 41, 42, 49, 53, 60, 61, 66, 69, 72, 74, 81, 82, 82, 84, 92, 95, 102, 107, 110, 119, 124, 124, 132, 140, 148, 152, 217, 217, 225, 226, 231, 233, 319, 325, 348, 355, 359, 367, 373, 373, 374, 375, 397, 399, 411, 417, 539, 543, 615, 625, 880, 880, 899, 900, 928, 932, 943, 951, 954, 954, 957, 967], "ζ = 1/2": [30, 30, 32, 32, 39, 39, 56, 56, 60, 60, 71, 71, 78, 78, 80, 80, 84, 84, 89, 89, 99, 99, 117, 117, 121, 121, 135, 135, 151, 151, 218, 218, 226, 226, 232, 232, 321, 321, 350, 350, 366, 366, 373, 373, 374, 374, 398, 398, 415, 415, 541, 541, 620, 620, 880, 880, 899, 899, 930, 930, 947, 947, 954, 954, 962, 962]}}, "density_of_states": {"bin_width_cm-1": 50, "percent_of_modes": [8, 23, 13, 1, 9, 0, 4, 14, 3, 0, 3, 0, 3, 0, 0, 0, 0, 6, 7, 6]}, "mean_frequency_cm-1": 341, "mean_frequency_by_element_cm-1": {"Rb": 78, "Se": 316, "O": 423}, "debye_temperature_of_the_mean_frequency_K": 654, "widest_gap_cm-1": 210, "branch_groups": [{"branches": 30, "range_cm-1": [0, 156], "kinetic_energy_percent": {"O": 40, "Rb": 40, "Se": 20}}, {"branches": 6, "range_cm-1": [213, 235], "kinetic_energy_percent": {"O": 85, "Se": 14}}, {"branches": 12, "range_cm-1": [318, 400], "kinetic_energy_percent": {"O": 84, "Se": 15}}, {"branches": 2, "range_cm-1": [409, 420], "kinetic_energy_percent": {"O": 66, "Se": 34}}, {"branches": 2, "range_cm-1": [539, 548], "kinetic_energy_percent": {"O": 80, "Se": 20}}, {"branches": 2, "range_cm-1": [609, 669], "kinetic_energy_percent": {"O": 92}}, {"branches": 2, "range_cm-1": [879, 884], "kinetic_energy_percent": {"O": 98}}, {"branches": 2, "range_cm-1": [898, 900], "kinetic_energy_percent": {"O": 95}}, {"branches": 8, "range_cm-1": [927, 986], "kinetic_energy_percent": {"O": 77, "Se": 23}}], "zero_point_energy_meV_per_atom": 63.4, "vibrational_free_energy_meV_per_atom": {"50 K": 62, "100 K": 58, "200 K": 41, "298 K": 15, "600 K": -100, "1000 K": -306}, "vibrational_entropy_J_per_K_mol_atoms": {"50 K": 5.1, "100 K": 11.7, "200 K": 21.4, "298 K": 28.6, "600 K": 43.4, "1000 K": 55.4}, "isochoric_heat_capacity_J_per_K_mol_atoms": {"50 K": 7.3, "100 K": 11.7, "200 K": 16.5, "298 K": 19.2, "600 K": 22.8, "1000 K": 24.1}, "isochoric_specific_heat_at_298_K_J_per_g_K": 0.478, "mean_on_site_force_constant_N_per_m": {"Rb": 36, "Se": 926, "O": 263}, "rms_displacement_along_one_axis_at_298_K_Å": {"Rb": 0.162, "Se": 0.136, "O": 0.185}, "rms_displacement_along_one_axis_at_0_K_Å": {"Rb": 0.055, "Se": 0.045, "O": 0.076}, "rms_displacement_by_axis_at_298_K_Å": {"Rb": {"a": 0.166, "b": 0.169, "c": 0.15}, "Se": {"a": 0.132, "b": 0.139, "c": 0.137}, "O": {"a": 0.181, "b": 0.184, "c": 0.189}}}, "structure": {"cell": {"a": 13.161, "b": 7.807, "c": 7.807, "beta": 94.01}, "sites": [["Rb", "8f", 0.1453, 0.1457, 0.3601], ["Se", "8f", 0.1046, 0.3232, 0.8645], ["O", "4e", 0, 0.5656, 0.25], ["O", "8f", 0.0561, 0.2066, 0.0101], ["O", "8f", 0.1574, 0.2062, 0.7239], ["O", "8f", 0.1729, 0.4837, 0.9343]], "relaxed_in": "r²SCAN", "starting_structure": "a calculated one from the Materials Project"}, "ground_state": {"method": "r²SCAN", "program": "dft", "energy_above_hull_meV_per_atom": 0, "magnetic_order": "none"}, "notes_on_the_results": {"notes": ["The zone's boundary is listed only where a wave doubles the cell. The softest mode there has 56% of its kinetic energy on Rb, 26% on O and 18% on Se, and moves the atoms mostly along b.", "The remaining notes are on the crystal's structure and ground state.", "Learned potentials relaxed some other structures of this formula and put them higher, and DFT didn't calculate them, so one may still be lower."]}, "run_times": {"this_property": ["r²SCAN single point, 35 runs (22 atoms, 32 k-points): 17 to 30 s each on 4 vCPUs (AMD EPYC), summing to 14 min.", "r²SCAN single point, 117 runs (44 atoms, 16 k-points): 13 to 23 s each on 16 vCPUs (AMD EPYC), summing to 36 min.", "r²SCAN DFPT permittivity and Born charges with their ground state (22 atoms, 24 k-points, further k-points of its own for the field's response): 16 s on 16 vCPUs (AMD EPYC).", "phonopy, phonon spectrum and thermal properties from given force constants (22 atoms): 5 s on 4 vCPUs (AMD EPYC).", "phonopy, phonon density of states from given force constants (22 atoms): 3 s on 4 vCPUs (AMD EPYC).", "phonopy, phonon dispersion from given force constants (22 atoms): 2 s on 4 vCPUs (AMD EPYC).", "Together these used 11 vCPU-hours."]}}